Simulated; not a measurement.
{"formula": "NaTl2SbO6", "space_group": "R3", "property": "refractive index and optical absorption", "method": {"name": "r²SCAN by independent particles, moved to HSE06's gap, without excitons, local fields, phonons or spin–orbit coupling", "program": "dft", "known_error": "In our tests on 54 crystals with direct gaps over 1.2 eV, it missed the refractive index measured below the gap by 3% on average, while Abbe numbers were about a quarter too high, and absorption near the edge was often only half the measured."}, "notes": ["If p, d or f levels of Tl and Sb form a band edge, spin–orbit coupling mixes them, which can brighten a weak or forbidden transition, though not one that parity forbids.", "The onsets share the error of HSE06's gap. In our tests on 31 oxides and halides of Zn, Cd, Ga, In, Ge, Sn or Sb, HSE06's gap was nearly always narrower than the measured one, by 0.55 eV on average."], "caution": "Some of these results are doubtful; see the notes after them.", "structure": {"cell": {"a": 5.602, "c": 14.745}, "sites": [["Na", "3a", 0, 0, 0], ["Tl", "3a", 0, 0, 0.2197], ["Tl", "3a", 0, 0, 0.7241], ["Sb", "3a", 0, 0, 0.5106], ["O", "9b", 0.0041, 0.7265, 0.5979], ["O", "9b", 0.0451, 0.346, 0.1084]], "relaxed_in": "r²SCAN", "starting_structure": "a calculated one from the Alexandria database"}, "values": {"refractive_index_at_long_wavelengths": 2.17, "electronic_permittivity": 4.73, "refractive_index_at_589_nm": 2.35, "refractive_index_at_589_nm_by_polarisation": {"across c": 2.38, "along c": 2.31}, "birefringence_at_long_wavelengths": 0.088, "birefringence_at_589_nm": 0.07, "abbe_number": null, "onset_of_direct_absorption_at_1_per_μm_eV": 2.37, "onset_above_band_gap_eV": 0.64, "onset_of_direct_absorption_at_10_per_μm_eV": 2.96, "direct_absorption_at_589_nm_per_μm": 0.34, "efficiency_of_an_ideal_solar_cell_0.5_μm_thick_by_direct_absorption_percent": 13.9}, "ground_state": {"method": "r²SCAN", "program": "dft", "energy_above_hull_meV_per_atom": 27, "magnetic_order": "none"}, "notes_on_the_results": {"notes": ["Every transition is moved up by 0.82 eV, which makes the least direct gap 1.75 eV, as in HSE06. That is also its band gap, to within 0.02 eV.", "The transition across r²SCAN's least direct gap, at Γ, is weak: its Kane energy 2|p|²/m is 0.03 eV, as a mean over polarisations (0.04 across c and 0.00 along c). That is summed over the 2 transitions within about 0.03 eV of the lowest. The first transition at that point whose mean Kane energy is 1 eV or more lies 0.66 eV higher.", "Direct absorption that is under 1 per μm, but can still matter in a thick piece, begins at the least direct gap of 1.75 eV.", "The polarisations' onsets lie close together: their spread, from where one reaches 1 per μm to where all do, is 0.01 eV.", "Up to 9 eV, the mean ε₂, smoothed by 0.1 eV, has a peak of 5.1 at 5.0 eV.", "Light of 589 nm lies above the direct gap, so the index there is the real part of a complex one, which we haven't tested and which can change fast with the wavelength. The mean index rises by 0.2196 from 656 to 486 nm, for an Abbe number of 6.2, which doesn't count, since the crystal absorbs at or near those wavelengths.", "Sunlight (AM1.5G) offers 21.5 mA/cm² above the band gap of 1.73 eV, of which a film 500 nm thick on a mirror, with no reflection at its front, absorbs 10.6. With only the radiative loss of a perfect absorber with that gap, a film's efficiency would be 13.9%.", "The remaining notes are on the crystal's structure and ground state.", "At its size, the gap in r²SCAN is typically 20 to 40% too narrow, by our tests, and can be under half the real one."]}, "run_times": {"this_property": ["HSE06 single point with band energies (10 atoms, 5×5×5 k-mesh, bands at 5 k-points): 30 s on 16 vCPUs (AMD EPYC).", "r²SCAN single point with independent-particle optics (10 atoms, 320 k-points, 73 bands, k·p interpolation between the k-points): 68 s on 4 vCPUs (Intel Xeon).", "r²SCAN single point with independent-particle optics (10 atoms, 320 k-points, 1 k-point for the optics, 14 empty bands): 29 s on 4 vCPUs (Intel Xeon).", "Together these used 14 vCPU-minutes."]}}